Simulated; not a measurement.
{"material": "amorphous Si₄₆Se₅₄", "family": "selector and phase-change alloys", "design": {"base": "Se", "second": "Si", "second_percent": 46, "third": null, "third_percent": 0, "fourth": null, "fourth_percent": 0}, "nominal_atomic_percent": {"Se": 54.0, "Si": 46.0}, "method": "One cell of this glass, which learned potentials quenched from the melt and DFT then relaxed. One cell's values scatter about the glass's. The melts were cooled under a load, which was chosen to bring six trial glasses near their measured densities. So fast a quench leaves more disorder than a real glass has, and the composition may really crystallise or unmix. VASP then calculated the cells in r²SCAN+rVV10 at one k-point, without spin. A cell counts as relaxed if no force is over 0.15 eV/Å. A learned potential proposes how the ions follow a strain or a field, and directions in which it slides are pinned. That can leave one cell's modulus a fifth too high. The moduli are Voigt's averages, an upper bound. Neighbours are counted within 0.4 Å of the sum of their covalent radii but not across four-membered rings, and their means are over the atoms. The mean bond length averages each kind of bond's median. The formation energy is from the elements' crystals and molecules, whose runs had their own cutoff and k-meshes, with no correction. The electrons' responses are plain r²SCAN's. The spectrum is of independent electrons on a finer mesh, with the empty bands raised by HSE06's shift. Tauc's line is fitted where α is 100,000 to 400,000 per cm. The index is at 1550 nm, from that spectrum alone. The index leaves out the defects' absorption, below the Tauc gap or under 0.25 eV in r²SCAN. A nearly gapless cell's index can be a fifth from the others'.", "check_against_measurements": {"summary": "Against measurements on chalcogenide films and glasses, this method's mean error, and its root-mean-square error in a change, were: density 3% low and 4% (32 cases, and 1 with no value); Young's modulus 14% low and 20% (32 cases); index 7% high and 11% (18 cases); dielectric constant κ 4% high and 24% (8 cases, and 2 with no value); Tauc gap 22% low and 29% (27 cases). Over amorphous materials of all sorts, they were 1% high and 2% for 50 bond lengths, and 1% high and 13% for 53 coordination numbers. Between like materials the Tauc gap did no better than predicting no change. There were too few cases to judge dielectric constant κ. No formation energy or thermal conductivity was compared.", "properties": {"density": {"bar": "met", "least_change_taken_as_resolved": "10%"}, "Young's modulus": {"bar": "missed, with an error in a change of 20%, against a bar of 13% and 44% for predicting no change", "least_change_taken_as_resolved": "22%"}, "refractive index": {"bar": "missed, with an error in a change of 11%, against a bar of 3.5% and 22% for predicting no change", "least_change_taken_as_resolved": "13%"}, "mean bond length": {"bar": "missed, with an error in a change of 2.7% among films, against a bar of 2% and 22% for predicting no change", "least_change_taken_as_resolved": "4%"}, "mean coordination number": {"bar": "missed, with an error in a change of 13% (15% among films), against a bar of 10% and 69% for predicting no change", "least_change_taken_as_resolved": "17%"}}, "failed": {"Tauc gap, between like materials": "an error in a change of 29%, against a bar of 9% and 24% for predicting no change"}}, "atoms_in_the_cell": {"Se": 54, "Si": 46}, "density_g_per_cm3": 3.31, "youngs_modulus_gpa": 29.235, "mean_coordination": 2.92, "mean_bond_length_angstrom": 2.316, "formation_energy_ev_per_atom": -0.276, "bulk_modulus_gpa": 19.85, "shear_modulus_gpa": 11.652, "failures": [], "structure_from_the_learned_potential": {"cubic_cell_side_angstrom": 14.111, "positions_angstrom": {"Se": [[3.969, 6.601, 4.43], [1.716, 8.976, 6.705], [11.939, 1.523, 13.207], [9.298, 12.965, 6.904], [8.379, 12.724, 10.964], [6.584, 0.337, 1.506], [13.988, 6.14, 10.505], [0.453, 7.476, 3.585], [7.99, 3.326, 10.007], [13.085, 1.22, 5.214], [7.922, 9.41, 13.134], [8.757, 2.361, 13.599], [7.136, 8.625, 4.882], [1.453, 12.194, 13.038], [3.22, 5.513, 9.625], [13.751, 13.987, 1.782], [1.198, 3.277, 12.049], [13.676, 11.13, 4.328], [10.975, 6.097, 8.375], [12.748, 12.881, 7.617], [5.375, 1.348, 12.204], [5.594, 3.576, 1.405], [13.154, 5.452, 0.472], [0.405, 4.445, 7.008], [9.675, 9.512, 2.475], [2.825, 1.685, 9.392], [5.099, 11.206, 0.721], [10.885, 8.057, 11.574], [4.869, 8.328, 7.703], [10.362, 11.989, 13.928], [0.614, 3.93, 3.512], [13.129, 9.11, 8.686], [6.279, 7.61, 1.462], [6.643, 12.596, 4.108], [6.874, 1.531, 7.03], [7.76, 5.836, 12.897], [3.831, 2.969, 5.443], [2.935, 1.125, 0.67], [13.061, 9.004, 0.86], [2.227, 9.119, 11.615], [5.224, 10.35, 10.88], [5.125, 13.349, 9.292], [8.036, 8.214, 9.622], [10.086, 13.162, 3.263], [12.113, 2.479, 8.504], [13.817, 0.417, 10.443], [3.034, 13.756, 3.962], [11.191, 2.665, 2.468], [11.261, 4.597, 5.317], [11.09, 4.348, 11.812], [1.771, 11.596, 9.454], [1.97, 10.442, 1.63], [10.674, 9.354, 6.125], [12.361, 11.434, 11.154]], "Si": [[13.936, 2.209, 7.101], [5.46, 3.351, 7.006], [12.814, 9.092, 10.967], [9.947, 10.872, 7.688], [0.441, 7.239, 0.228], [12.031, 11.094, 8.791], [14.079, 1.427, 12.479], [3.448, 11.64, 4.796], [6.537, 2.01, 14.055], [8.28, 11.69, 12.981], [5.887, 3.171, 10.914], [3.858, 7.994, 12.833], [6.683, 11.706, 9.753], [9.022, 9.885, 4.627], [2.934, 6.89, 0.611], [9.207, 11.654, 1.771], [1.393, 11.08, 5.803], [12.236, 4.467, 7.387], [2.334, 8.227, 4.633], [5.497, 11.828, 5.951], [4.234, 7.779, 2.443], [5.347, 13.893, 7.072], [5.749, 9.189, 13.918], [12.638, 3.183, 4.146], [3.419, 9.829, 3.279], [8.827, 4.033, 12.007], [3.458, 0.759, 5.938], [1.025, 0.108, 14.092], [12.866, 1.903, 1.139], [5.779, 8.365, 9.795], [4.1, 4.719, 0.014], [4.698, 6.675, 11.028], [8.749, 12.2, 4.824], [5.67, 5.043, 12.298], [6.376, 9.745, 6.717], [4.319, 3.472, 9.147], [0.456, 12.502, 11.037], [0.377, 7.846, 12.04], [2.254, 3.219, 14.09], [7.89, 10.156, 8.43], [1.713, 0.85, 7.501], [0.93, 12.657, 7.588], [7.114, 12.329, 0.768], [11.68, 6.155, 10.561], [0.178, 9.567, 2.715], [0.321, 3.705, 1.25]]}}, "structure_relaxed_by_dft": {"cubic_cell_side_angstrom": 14.073, "positions_angstrom": {"Se": [[3.977, 6.569, 4.415], [1.632, 8.926, 6.681], [11.888, 1.494, 13.164], [9.245, 12.933, 6.94], [8.389, 12.714, 10.94], [6.549, 0.34, 1.512], [13.932, 6.113, 10.486], [0.433, 7.443, 3.563], [7.963, 3.256, 9.985], [13.059, 1.189, 5.221], [7.915, 9.384, 13.099], [8.722, 2.336, 13.604], [7.09, 8.656, 4.869], [1.529, 12.163, 12.948], [3.199, 5.426, 9.587], [13.707, 13.884, 1.737], [1.162, 3.265, 11.997], [13.633, 11.106, 4.313], [10.917, 6.074, 8.367], [12.679, 12.783, 7.534], [5.368, 1.288, 12.155], [5.535, 3.572, 1.395], [13.111, 5.455, 0.533], [0.409, 4.42, 7.023], [9.684, 9.531, 2.49], [2.759, 1.636, 9.438], [5.098, 11.207, 0.697], [10.818, 8.019, 11.574], [4.783, 8.454, 7.695], [10.377, 11.962, 13.896], [0.655, 3.874, 3.519], [13.078, 9.042, 8.698], [6.29, 7.627, 1.463], [6.618, 12.632, 4.129], [6.89, 1.588, 6.842], [7.696, 5.784, 12.861], [3.789, 2.997, 5.423], [2.916, 1.129, 0.654], [13.074, 9.007, 0.82], [2.215, 9.063, 11.544], [5.226, 10.335, 10.897], [5.12, 13.336, 9.277], [7.978, 8.145, 9.568], [10.073, 13.173, 3.284], [12.055, 2.468, 8.488], [13.722, 0.375, 10.378], [3.054, 13.73, 3.984], [11.188, 2.639, 2.457], [11.247, 4.587, 5.297], [11.057, 4.317, 11.819], [1.782, 11.515, 9.385], [1.999, 10.47, 1.645], [10.641, 9.322, 6.135], [12.336, 11.382, 11.138]], "Si": [[13.913, 2.176, 7.119], [5.56, 3.573, 6.905], [12.759, 9.04, 10.969], [9.901, 10.836, 7.7], [0.477, 7.205, 0.239], [11.991, 11.033, 8.782], [14.018, 1.399, 12.404], [3.464, 11.618, 4.813], [6.491, 1.997, 14.002], [8.297, 11.661, 12.939], [5.829, 3.117, 10.839], [3.872, 7.968, 12.783], [6.672, 11.697, 9.753], [9.002, 9.896, 4.632], [2.953, 6.87, 0.595], [9.21, 11.674, 1.778], [1.397, 11.033, 5.774], [12.196, 4.455, 7.382], [2.32, 8.179, 4.625], [5.483, 11.875, 5.986], [4.234, 7.756, 2.433], [5.386, 13.965, 7.077], [5.741, 9.176, 13.865], [12.623, 3.153, 4.158], [3.415, 9.794, 3.295], [8.785, 3.98, 11.978], [3.473, 0.819, 5.967], [1.027, 0.085, 14.012], [12.852, 1.868, 1.125], [5.73, 8.349, 9.766], [4.065, 4.708, 14.056], [4.644, 6.628, 10.948], [8.723, 12.2, 4.838], [5.621, 4.999, 12.219], [6.356, 9.795, 6.709], [4.335, 3.349, 8.992], [0.483, 12.447, 10.969], [0.37, 7.814, 12.02], [2.212, 3.211, 14.036], [7.855, 10.125, 8.448], [1.735, 0.822, 7.515], [0.916, 12.614, 7.551], [7.12, 12.316, 0.743], [11.614, 6.119, 10.558], [0.207, 9.549, 2.707], [0.318, 3.692, 1.271]]}}, "run_times": ["melt and quench on a learned NEP in LAMMPS, and an anneal on PET-MAD-S 1.6, 6 runs (100 atoms): 704 to 784 s each on 4 vCPUs (Intel Xeon).", "r²SCAN+rVV10 relaxation in VASP, 6 runs (100 atoms): 498 to 1,082 s each on 16 vCPUs (AMD EPYC, Intel Xeon).", "r²SCAN response to a field in VASP, 4 runs (100 atoms): 1,258 to 2,238 s each on 16 vCPUs (AMD EPYC, Intel Xeon).", "r²SCAN+rVV10 force constants in VASP, 4 runs (100 atoms): 417 to 714 s each on 16 vCPUs (AMD EPYC, Intel Xeon).", "r²SCAN+rVV10 elastic constants in VASP, 6 runs (100 atoms): 905 to 1,421 s each on 16 vCPUs (AMD EPYC, Intel Xeon).", "HSE06 levels in VASP, 4 runs (100 atoms): 92 to 186 s each on 16 vCPUs (AMD EPYC, Intel Xeon).", "r²SCAN optical spectrum in VASP, 4 runs (100 atoms): 433 to 584 s each on 16 vCPUs (AMD EPYC, Intel Xeon)."]}